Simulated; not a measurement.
{"formula": "Cr2TiO8", "space_group": "C2/c", "property": "relaxed structure and formation energy", "method": {"name": "r²SCAN+rVV10", "program": "dft", "known_error": "On crystals of molecules or chains in our tests, it missed measured formation enthalpies by 0.07 eV per atom and volumes by 3% on average. Its competing phases and elements may have used any of our builds. Put on one zero, their energies agreed within 0.13 meV per atom in nine of ten, but about one magnetic run in fifty ended in another state."}, "notes": ["A learned potential took the relaxation's first steps, and DFT finished it. No distortion of lower symmetry was looked for, except any that an order of spins or orbitals brings, so the crystal may be unstable against one.", "The hull is built from a list of measured and predicted phases of these elements, in the same method. Most of those were relaxed by a learned potential and then loosely by DFT, which in a few left the potential's cell as it was.", "In our tests the cohesive energies of 22 transition metals missed by 0.4 eV per atom on average, and a compound carries its elements' errors in proportion.", "A label such as O1 counts that element's sites, in the structure's order.", "Our list of phases has no other structure of this formula, so none was compared.", "In a chromate or an alkali metal's vanadate, the gap in r²SCAN+rVV10 can be too wide, as four were by 15 to 23% in our tests."], "values": {"formation_energy_eV_per_atom": -2.067, "energy_above_hull_meV_per_atom": 92, "cohesive_energy_eV_per_atom": 5.27, "band_gap_eV": 2.58, "gap_is_direct": false, "least_direct_gap_eV": 2.63, "density_g_per_cm3": 3.08, "volume_Å3_per_atom": 13.73, "magnetic_order": "none", "dimensions_of_bonding": 1, "is_polar": false, "nearest_neighbours_Å": {"Cr–O": 1.57, "Ti–O": 1.85}, "neighbours": {"Cr": "4 O at 1.57 to 1.71 Å [CrO₄ tetrahedron, angles 97 to 113°]", "Ti": "6 O (2 at 1.85, 2 at 1.95 and 2 at 2.15 Å) [TiO₆ octahedron, uneven bonds, angles 74 to 100°]", "O1": "1 Cr at 1.63 Å and 1 Ti at 2.15 Å (Cr–O–Ti 92°)", "O2": "1 Cr at 1.71 Å and 1 Ti at 1.85 Å (Cr–O–Ti 139°)", "O3": "1 Cr at 1.68 Å and 1 Ti at 1.95 Å (Cr–O–Ti 98°)", "O4": "1 Cr at 1.57 Å"}, "shortest_distances_of_other_pairs_Å": {"Cr–Ti": 2.74, "Cr–Cr": 3.78}, "lowest_mixture_of_other_formulas": [{"formula": "CrO2", "space_group": "P4_2/mnm", "share_of_atoms": 0.545, "formation_energy_eV_per_atom": -2.245, "structure_is_from": "the Materials Project"}, {"formula": "TiO2", "space_group": "Pbcn", "share_of_atoms": 0.273, "formation_energy_eV_per_atom": -3.38, "structure_is_from": "the Materials Project"}, {"formula": "O2", "space_group": "C2/m", "share_of_atoms": 0.182, "formation_energy_eV_per_atom": -0.068, "structure_is_from": "the Materials Project"}], "energy_above_that_mixture_meV_per_atom": 92}, "structure": {"cell": {"a": 13.243, "b": 6.523, "c": 9.57, "beta": 133.04}, "sites": [["Cr", "8f", 0.0881, 0.2486, 0.0346], ["Ti", "4e", 0, 1.02, 0.25], ["O", "8f", 0.0647, 0.2306, 0.6801], ["O", "8f", 0.0809, 0.2025, 0.2037], ["O", "8f", 0.1614, 0.056, 1.0136], ["O", "8f", 0.1547, 0.4627, 0.067]], "relaxed_in": "r²SCAN+rVV10", "before_relaxation": {"source": "a calculated one from the Alexandria database", "space_group": "C2/c", "cell": {"a": 14.036, "b": 7.392, "c": 9.743, "beta": 129.58}, "sites": [["Cr", "8f", 0.0843, 0.2298, 0.0376], ["Ti", "4e", 0, 0.9913, 0.25], ["O", "8f", 0.0527, 0.2329, 0.6638], ["O", "8f", 0.0714, 0.1548, 0.1948], ["O", "8f", 0.1498, 0.0709, 0.9941], ["O", "8f", 0.1517, 0.4208, 0.0913]]}}, "notes_on_the_results": {"notes": ["Through its 4 O, Cr shares an edge with 1 Ti, and a corner with 1 Ti. Through its 6 O, Ti shares edges with 2 Cr, and corners with 2 Cr.", "The strongest bonds, judged by their lengths, form chains, and the shortest contact between those is O–O at 2.89 Å.", "The formation energy is relative to antiferromagnetic bcc Cr, ω-Ti (lower in r²SCAN+rVV10 than its usual form) and O₂ molecules.", "The TiO₂ in the mixture lies 9 meV per atom below its usual form, which is in space group P4_2/mnm (COD 9001681).", "No lower state came from starting with parallel or opposed spins.", "The band gap is indirect, from a point near k = (0.46, 0.42, −0.29) to a point near k = (1, 0.21, 0). The least direct gap lies at a point near k = (0, 0.73, 0). Here k is in the reciprocal axes of the conventional cell."]}, "run_times": {"relaxation_and_ground_state": ["The learned potential PET-OMat, first guess at the structure, which DFT may not use (22 atoms): 15 s on 4 vCPUs (AMD EPYC).", "r²SCAN+rVV10 single point, 7 runs (spin-polarised): from 8 s (22 atoms, 45 k-points, light settings) to 24 s (44 atoms, 24 k-points, light settings) on 16 vCPUs (AMD EPYC), summing to 95 s.", "r²SCAN+rVV10 single point (22 atoms, 24 k-points, light settings): 7 s on 4 vCPUs (AMD EPYC).", "r²SCAN+rVV10 relaxation, 3 runs (22 atoms): from 6 s (36 k-points, 2 steps) to 18 s (3×3×3 k-mesh, 12 steps) on 16 vCPUs (AMD EPYC), summing to 36 s.", "r²SCAN+rVV10 single point with band energies, 3 runs (22 atoms, 36 k-points): from 6 s (bands at 30 k-points) to 15 s (bands at 87 k-points) on 16 vCPUs (AMD EPYC), summing to 30 s.", "Together these used 44 vCPU-minutes."]}}